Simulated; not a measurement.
{"formula": "Cu3Mn3Te8", "space_group": "R-3m", "property": "relaxed structure and formation energy", "method": {"name": "r²SCAN", "program": "dft", "known_error": "On magnetic metals in our tests, it missed measured formation enthalpies by 0.08 eV per atom and volumes by 2% on average. Its competing phases and elements may have used any of our builds. Put on one zero, their energies agreed within 0.13 meV per atom in nine of ten, but about one magnetic run in fifty ended in another state."}, "notes": ["A learned potential took the relaxation's first steps, and DFT finished it. No distortion of lower symmetry was looked for, except any that an order of spins or orbitals brings, so the crystal may be unstable against one.", "The values with spin–orbit coupling rest on a further run, with no atom moved and the spins started along c. All the others leave it out.", "The hull is built from a list of measured and predicted phases of these elements, in the same method. Most of those were relaxed by a learned potential and then loosely by DFT, which in a few left the potential's cell as it was.", "In our tests the cohesive energies of 22 transition metals missed by 0.4 eV per atom on average, and a compound carries its elements' errors in proportion.", "The states at the Fermi level are averaged over about 0.1 eV.", "A label such as Cu1 counts that element's sites, in the structure's order.", "The formation energy is relative to fcc Cu, antiferromagnetic δ-Mn (lower in r²SCAN than its usual form) and trigonal Te.", "Our list of phases has no other structure of this formula, so none was compared.", "r²SCAN can give a metal moments that are too large, or that the real one lacks, and can choose the wrong order."], "structure": {"cell": {"a": 7.913, "c": 19.54}, "sites": [["Cu", "3a", 0, 0, 0], ["Cu", "6c", 0, 0, 0.3767], ["Mn", "9d", 0.5, 0, 0.5], ["Te", "6c", 0, 0, 0.2454], ["Te", "18h", 0.1576, 0.8424, 0.0849]], "relaxed_in": "r²SCAN", "before_relaxation": {"source": "a calculated one from the Alexandria database", "space_group": "R-3m", "cell": {"a": 7.876, "c": 19.537}, "sites": [["Cu", "3a", 0, 0, 0], ["Cu", "6c", 0, 0, 0.377], ["Mn", "9d", 0.5, 0, 0.5], ["Te", "6c", 0, 0, 0.2443], ["Te", "18h", 0.1562, 0.8438, 0.087]]}}, "values": {"formation_energy_eV_per_atom": -0.271, "energy_above_hull_meV_per_atom": 35, "cohesive_energy_eV_per_atom": 3.09, "band_gap_eV": 0.0, "states_at_fermi_level_per_eV_per_atom": 0.57, "unenhanced_sommerfeld_coefficient_mJ_per_K2_per_mol_of_atoms": 1.35, "density_g_per_cm3": 6.47, "volume_Å3_per_atom": 25.23, "magnetic_order": "ferromagnetic", "kind_of_order_is_decided_in_this_method": true, "net_moment_μB_per_formula_unit": 10.15, "formation_energy_with_spin_orbit_eV_per_atom": -0.271, "band_gap_with_spin_orbit_eV": 0.0, "states_at_fermi_level_with_spin_orbit_per_eV_per_atom": 0.53, "dimensions_of_bonding": 3, "is_polar": false, "nearest_neighbours_Å": {"Cu–Te": 2.54, "Mn–Te": 2.74}, "neighbours": {"Cu1": "6 Te at 2.72 Å [CuTe₆ octahedron, angles 87 to 93°]", "Cu2": "4 Te (3 at 2.54 and 1 at 2.57 Å) [CuTe₄ tetrahedron]", "Mn": "6 Te (4 at 2.74 and 2 at 2.75 Å) [MnTe₆ octahedron, angles 86 to 94°]", "Te1": "1 Cu at 2.57 Å and 3 Mn at 2.75 Å", "Te2": "2 Cu at 2.54 and 2.72 Å and 2 Mn at 2.74 Å"}, "shortest_distances_of_other_pairs_Å": {"Mn–Mn": 3.96, "Cu–Mn": 3.98}, "lowest_mixture_of_other_formulas": [{"formula": "CuMn2Te4", "space_group": "Fd-3m", "share_of_atoms": 0.75, "formation_energy_eV_per_atom": -0.382, "structure_is_by_analogy": true}, {"formula": "CuTe", "space_group": "C2/m", "share_of_atoms": 0.214, "formation_energy_eV_per_atom": -0.091, "structure_is_from": "our own calculations"}, {"formula": "Te", "share_of_atoms": 0.036}], "energy_above_that_mixture_meV_per_atom": 35}, "notes_on_the_results": {"notes": ["Through its 6 Te, Cu1 shares edges with 6 Mn, and corners with 6 Cu (Cu–Te–Cu 124°). Through its 4 Te, Cu2 shares corners with 3 Cu (Cu–Te–Cu 124°) and 9 Mn. Through its 6 Te, Mn shares edges with 2 Cu and 4 Mn, and corners with 6 Cu.", "The CuTe in the mixture lies 12 meV per atom below a measured form, which is in space group Pmmn (COD 1526237).", "The relaxed crystal is itself among the listed phases, one from Alexandria."]}, "run_times": {"relaxation_and_ground_state": ["The learned potential PET-OMat, first guess at the structure, which DFT may not use (14 atoms): 8 s on 4 vCPUs (AMD EPYC).", "r²SCAN single point (14 atoms, 3×3×3 k-mesh, spin-polarised): 15 s on 4 vCPUs (AMD EPYC).", "r²SCAN single point, 14 runs (spin-polarised): from 8 s (14 atoms, 5×5×5 k-mesh, light settings) to 1.9 min (56 atoms, 100 k-points) on 16 vCPUs (AMD EPYC), summing to 8.8 min.", "r²SCAN relaxation, 5 runs (spin-polarised): from 31 s (14 atoms, 5×5×5 k-mesh, 5 steps) to 2.4 min (56 atoms, 100 k-points, 4 steps) on 16 vCPUs (AMD EPYC), summing to 5.5 min.", "r²SCAN single point with band energies (14 atoms, 400 k-points, bands at 90 k-points, spin-polarised): 56 s on 16 vCPUs (AMD EPYC).", "r²SCAN single point with density of states (14 atoms, 4×4×4 k-mesh, 8×8×8 k-mesh for the density of states, spin-polarised): 23 s on 16 vCPUs (AMD EPYC).", "r²SCAN+SOC single point with density of states (14 atoms, 4×4×4 k-mesh, 8×8×8 k-mesh for the density of states): 62 s on 16 vCPUs (AMD EPYC).", "Together these used 4.5 vCPU-hours."]}}